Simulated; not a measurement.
{"formula": "Ti2ZnN", "space_group": "P6_3/mmc", "property": "relaxed structure and formation energy", "method": {"name": "r²SCAN", "program": "dft", "known_error": "On compounds other than oxides and halides in our tests, it missed measured formation enthalpies by 0.06 eV per atom and volumes by 1.6% on average. Its competing phases and elements may have used any of our builds. Put on one zero, their energies agreed within 0.13 meV per atom in nine of ten, but about one magnetic run in fifty ended in another state."}, "notes": ["A learned potential took the relaxation's first steps, and DFT finished it. No distortion of lower symmetry was looked for, except any that an order of spins or orbitals brings, so the crystal may be unstable against one.", "The hull is built from a list of measured and predicted phases of these elements, in the same method. Most of those were relaxed by a learned potential and then loosely by DFT, which in a few left the potential's cell as it was.", "In our tests the cohesive energies of 22 transition metals missed by 0.4 eV per atom on average, and a compound carries its elements' errors in proportion.", "The states at the Fermi level are averaged over about 0.1 eV.", "The formation energy is relative to ω-Ti (lower in r²SCAN than its usual form), hcp Zn and N₂ molecules."], "structure": {"cell": {"a": 3.005, "c": 13.303}, "sites": [["Ti", "4f", "1/3", "2/3", 0.5845], ["Zn", "2c", "1/3", "2/3", 0.25], ["N", "2a", 0, 0, 0]], "relaxed_in": "r²SCAN", "before_relaxation": {"source": "a calculated one from the Open Quantum Materials Database", "space_group": "P6_3/mmc", "cell": {"a": 3.013, "c": 13.369}, "sites": [["Ti", "4f", "1/3", "2/3", 0.5846], ["Zn", "2c", "1/3", "2/3", 0.25], ["N", "2a", 0, 0, 0]]}}, "values": {"formation_energy_eV_per_atom": -1.138, "energy_above_hull_meV_per_atom": 39, "cohesive_energy_eV_per_atom": 5.05, "band_gap_eV": 0.0, "states_at_fermi_level_per_eV_per_atom": 0.47, "unenhanced_sommerfeld_coefficient_mJ_per_K2_per_mol_of_atoms": 1.11, "density_g_per_cm3": 5.59, "volume_Å3_per_atom": 13.0, "magnetic_order": "none", "dimensions_of_bonding": 3, "is_polar": false, "nearest_neighbours_Å": {"Ti–N": 2.07, "Ti–Zn": 2.8}, "neighbours": {"Ti": "3 N at 2.07 Å, 3 Zn at 2.80 Å and 9 Ti (3 at 2.84 and 6 at 3.00 Å)", "Zn": "6 Ti at 2.80 Å and 6 Zn at 3.00 Å [anticuboctahedron]", "N": "6 Ti at 2.07 Å [NTi₆ octahedron, angles 87 to 93°]"}, "lowest_mixture_of_other_formulas": [{"formula": "Ti3Zn3N", "space_group": "Fd-3m", "share_of_atoms": 0.583, "formation_energy_eV_per_atom": -0.807, "structure_is_from": "the Materials Project"}, {"formula": "Ti6N5", "space_group": "C2/m", "share_of_atoms": 0.229, "formation_energy_eV_per_atom": -1.854, "structure_is_from": "Alexandria"}, {"formula": "Ti2N", "space_group": "P4_2/mnm", "share_of_atoms": 0.188, "formation_energy_eV_per_atom": -1.458, "structure_is_from": "the Materials Project"}], "energy_above_that_mixture_meV_per_atom": 31}, "notes_on_the_results": {"notes": ["Through its 3 N, Ti shares edges with 3 Ti, and corners with 9 Ti (Ti–N–Ti 93 to 180°). That count leaves out Zn.", "The crystal lies 39 meV per atom above another structure of this formula, one from the Materials Project in space group Cmcm. That structure has a formation energy of −1.177 eV per atom and 12.6 Å³ per atom, and is listed with 8 atoms in its primitive cell. On its own mesh of k-points, that structure's gap is zero in r²SCAN.", "No lower state came from starting with parallel or opposed spins."]}, "run_times": {"relaxation_and_ground_state": ["r²SCAN single point, 9 runs (8 atoms): from 6 s (128 k-points, spin-polarised) to 13 s (432 k-points, spin-polarised, light settings) on 4 vCPUs (AMD EPYC), summing to 88 s.", "r²SCAN single point, 2 runs (16 atoms, 216 k-points, spin-polarised, light settings): 9 to 10 s each on 16 vCPUs (AMD EPYC).", "r²SCAN relaxation (8 atoms, 432 k-points, 6 steps): 9 s on 4 vCPUs (AMD EPYC).", "r²SCAN single point with band energies (8 atoms, 507 k-points, bands at 174 k-points): 13 s on 4 vCPUs (AMD EPYC).", "Together these used 12 vCPU-minutes."]}}